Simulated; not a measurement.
{"formula": "Y14ScZr", "space_group": "P4/mmm", "property": "Bader charges", "method": {"name": "r²SCAN, with Bader's analysis of the density", "program": "our DFT code", "known_error": "In our tests on over 100 crystals, our DFT code's and VASP's mean charges of an element differed by 0.01 e in the median, and by about 0.3 e at most, in perchlorates, where our DFT code's match a calculation with all the electrons."}, "notes": ["Sites are numbered by element in the order of the structure's list, and are given only where an element's atoms differ by 0.05 e or more.", "A Bader charge is not an oxidation state: in a salt it's usually smaller, and in an alloy it also counts how the atoms share the space.", "Our own script averages the atoms' charges, and gives any maximum of the density on a bond between two like atoms of a non-metal or metalloid to those atoms.", "The remaining notes are on the crystal's structure and ground state.", "r²SCAN can give a metal moments that are too large, or that the real one lacks, and can choose the wrong order."], "caution": "Some of these results are doubtful; see the notes after them.", "structure": {"cell": {"a": 7.16, "c": 10.057}, "sites": [["Y", "1a", 0, 0, 0], ["Y", "1c", 0.5, 0.5, 0], ["Y", "2e", 0, 0.5, 0.5], ["Y", "2f", 0, 0.5, 0], ["Y", "8r", 0.2516, 0.2516, 0.2554], ["Sc", "1b", 0, 0, 0.5], ["Zr", "1d", 0.5, 0.5, 0.5]], "relaxed_in": "r²SCAN", "starting_structure": "a calculated one from the Alexandria database"}, "values": {"mean_charges_e": null}, "ground_state": {"method": "r²SCAN", "program": "our DFT code", "energy_above_hull_meV_per_atom": 86, "magnetic_order": "antiferromagnetic"}, "notes_on_the_results": {"notes": ["A run for this analysis departs from the ground state's: the energy differs by over 25 meV per atom and a moment differs by 1.16 μB. So one of the two isn't converged, or they are in different states. For that reason its figures, which follow, don't count as the crystal's values.", "Bader charges, in e, as each element's mean: Y +0.31, Sc −0.88 and Zr −2.21.", "The density has maxima away from the nuclei, whose 1.22 electrons per formula unit belong to no atom.", "Where an element's atoms differ, their charges by site are: Y1 +0.06, Y2 +0.11, Y3 +0.41, Y4 +0.18 and Y5 +0.37.", "The atoms' regions have mean volumes, in Å³, of: Y 29.7, Sc 37.5 and Zr 50.6. They leave out 2% of the cell, where the density is under 0.001 electrons per bohr³ or belongs to no atom."]}, "run_times": {"this_property": ["Our DFT code, r²SCAN single point with Bader charges, 2 runs (32 atoms, 256 k-points, spin-polarised): 11 to 12 min each on 16 vCPUs (AMD EPYC)."]}}